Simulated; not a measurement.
{"formula": "Ba2CaSi4B2O14", "space_group": "I-42m", "property": "elastic stiffness", "method": {"name": "r²SCAN, from the stresses under strains of about 1% with the atoms relaxed, at 0 K", "program": "dft", "known_error": "In our tests of r²SCAN on semiconductors and insulators without moments, the bulk modulus was typically 6% from the measured one (167 crystals), and the shear modulus 4%, mostly too high (57)."}, "notes": ["The constants are the independent ones, in Voigt's notation, with x along a and y in the plane of a and b.", "The first three moduli are a polycrystal's, as Hill's means of Reuss's and Voigt's bounds, and they give the sound speeds and the Debye temperature. The hydrostatic bulk modulus is a single crystal's, in the limit of zero pressure. The minimum conductivity is Cahill's estimate of what vibrations alone would carry in the same solid fully disordered, at high temperature, and isn't the crystal's.", "An elastically stable crystal can still have unstable vibrations.", "The remaining notes are on the crystal's structure and ground state.", "The gap in r²SCAN is typically 20 to 30% too narrow, by our tests."], "values": {"bulk_modulus_GPa": 94.3, "shear_modulus_GPa": 47.5, "young_modulus_GPa": 122, "poisson_ratio": 0.28, "elastically_stable": true, "elastic_constants_GPa": {"C11": 172, "C12": 78.4, "C13": 52.8, "C33": 144, "C44": 44.7, "C66": 47.7}, "density_g_per_cm3": 3.62, "hydrostatic_bulk_modulus_GPa": 93.3, "bulk_modulus_bounds_GPa": [93.3, 95.2], "shear_modulus_bounds_GPa": [47.3, 47.7], "universal_anisotropy_index": 0.06, "bulk_over_shear_modulus": 1.98, "young_moduli_along_x_y_z_GPa": [130, 130, 122], "linear_compressibilities_along_x_y_z_per_TPa": [2.99, 2.99, 4.73], "longitudinal_sound_speed_km_per_s": 6.6, "transverse_sound_speed_km_per_s": 3.62, "mean_sound_speed_km_per_s": 4.04, "debye_temperature_K": 506, "minimum_lattice_thermal_conductivity_W_per_m_K": 1.4}, "structure": {"cell": {"a": 10.947, "c": 10.296}, "sites": [["Ba", "8i", 0.2048, 0.2048, 0.4991], ["Ca", "4e", 0, 0, 0.2553], ["Si", "16j", 0.0146, 0.2987, 0.7636], ["B", "8f", 0.167, 0, 0], ["O", "8i", 0.0937, 0.0937, 0.0664], ["O", "16j", 0.0029, 0.1969, 0.3455], ["O", "16j", 0.0604, 0.2462, 0.9023], ["O", "16j", 0.1107, 0.3765, 0.2116]], "relaxed_in": "r²SCAN", "starting_structure": "a measured one from the Crystallography Open Database"}, "ground_state": {"method": "r²SCAN", "program": "dft", "energy_above_hull_meV_per_atom": 0, "magnetic_order": "none"}, "run_times": {"this_property": ["r²SCAN relaxation in a fixed cell for the elastic constants, 5 runs (46 atoms, 32 k-points): from 25 s (3 steps) to 71 s (6 steps) on 16 vCPUs (AMD EPYC), summing to 4.7 min."]}}